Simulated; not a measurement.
{"formula": "Mg2Pd3In", "space_group": "P-3m1", "property": "Bader charges", "method": {"name": "r²SCAN, with Bader's analysis of the density", "program": "our DFT code", "known_error": "In our tests on over 100 crystals, our DFT code's and VASP's mean charges of an element differed by 0.01 e in the median, and by about 0.3 e at most, in perchlorates, where our DFT code's match a calculation with all the electrons."}, "notes": ["Sites are numbered by element in the order of the structure's list, and are given only where an element's atoms differ by 0.05 e or more.", "A Bader charge is not an oxidation state: in a salt it's usually smaller, and in an alloy it also counts how the atoms share the space.", "Our own script averages the atoms' charges, and gives any maximum of the density on a bond between two like atoms of a non-metal or metalloid to those atoms.", "Electrons between the atoms, as in an electride, count as an atom's unless the density has a maximum there."], "structure": {"cell": {"a": 4.519, "c": 11.064}, "sites": [["Mg", "1a", 0, 0, 0], ["Mg", "1b", 0, 0, 0.5], ["Mg", "2d", "1/3", "2/3", 0.1641], ["Pd", "2c", 0, 0, 0.2469], ["Pd", "2d", "1/3", "2/3", 0.4166], ["Pd", "2d", "1/3", "2/3", 0.9184], ["In", "2d", "1/3", "2/3", 0.6679]], "relaxed_in": "r²SCAN", "starting_structure": "a calculated one from the Alexandria database"}, "values": {"mean_charges_e": {"Mg": 1.59, "Pd": -1.21, "In": 0.44}, "charges_of_unlike_sites_e": {"Pd1": -1.16, "Pd2": -1.02, "Pd3": -1.44}, "mean_basin_volumes_Å3": {"Mg": 5.6, "Pd": 23.2, "In": 17.1}}, "ground_state": {"method": "r²SCAN", "program": "our DFT code", "energy_above_hull_meV_per_atom": 1, "magnetic_order": "none"}, "run_times": {"this_property": ["Our DFT code, r²SCAN single point with Bader charges (12 atoms, 605 k-points): 33 s on 4 vCPUs (AMD EPYC)."]}}